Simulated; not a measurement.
{"formula": "Ni4TiGeO8", "space_group": "F-43m", "property": "band gap and magnetic moments under pressure", "method": {"name": "r²SCAN+U (U = 2.4 eV on Ni and 1.4 eV on Ti), from cells of slightly less and more volume with the shape and atoms relaxed, at 0 K", "program": "dft", "known_error": "In our tests of r²SCAN on nine mostly stiff crystals without moments, the gap's dE/d ln V was on average 1.0 eV from the measured one and its dE/dP 7 meV per GPa, though a soft crystal's error per GPa can be many times that, and those tests say nothing of a magnet's slopes."}, "notes": ["The remaining notes are on the crystal's structure and ground state.", "In our tests on oxides of divalent Mn or Ni, the gap in r²SCAN with a U was mostly too narrow, by up to 1.8 eV.", "r²SCAN+U can choose the wrong magnetic order, or give one to a crystal that really has none."], "values": {"gap_slope_with_pressure_meV_per_GPa": 20.7, "gap_slope_with_log_volume_eV": -4.17, "least_direct_gap_slope_with_log_volume_eV": -4.17, "log_moment_slope_with_log_volume": 0.06, "hydrostatic_bulk_modulus_GPa": 201}, "structure": {"cell": {"a": 8.298}, "sites": [["Ni", "16e", 0.6256, 0.6256, 0.6256], ["Ti", "4a", 0, 0, 0], ["Ge", "4c", 0.25, 0.25, 0.25], ["O", "16e", 0.3744, 0.3744, 0.3744], ["O", "16e", 0.8723, 0.8723, 0.8723]], "relaxed_in": "r²SCAN+U (U = 2.4 eV on Ni and 1.4 eV on Ti)", "starting_structure": "a calculated one from the Materials Project"}, "ground_state": {"method": "r²SCAN+U", "program": "dft", "energy_above_hull_meV_per_atom": 2, "band_gap_eV": 3.13, "magnetic_order": "antiferromagnetic"}, "notes_on_the_results": {"notes": ["With 2% less and more volume (steps of 0.02 in ln V), and the shape and atoms relaxed, in the same magnetic order, the pressure changes by +4.20 and −3.84 GPa, which is a bulk modulus of 201 GPa.", "The r²SCAN+U gap changes by +84 meV when squeezed and by −83 meV when stretched, so dE/d ln V is −4.17 eV and dE/dP is 20.7 meV per GPa.", "The gap stays direct, so the least direct gap has nearly the same slope.", "The integral of the spin density's size, which is 0.56 μB per atom, changes by −0.12% when squeezed and by +0.11% when stretched, so d ln m/d ln V is 0.06."]}, "run_times": {"this_property": ["r²SCAN+U relaxation in a fixed cell, 5 runs (28 atoms, 150 k-points, spin-polarised): from 49 s (2 steps) to 85 s (3 steps) on 16 vCPUs (AMD EPYC), summing to 5.7 min.", "r²SCAN+U single point with band energies, 3 runs (28 atoms, 150 k-points, bands at 15 k-points, spin-polarised): 31 to 44 s each on 16 vCPUs (AMD EPYC), summing to 1.8 min.", "Together these used 2.0 vCPU-hours."]}}